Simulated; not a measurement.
{"formula": "CeMnSi", "space_group": "P4/nmm", "property": "electric field gradients and quadrupole couplings", "method": {"name": "r²SCAN", "program": "dft", "known_error": "In our tests on 74 crystals, none a known magnet or with a U, 83 quadrupole couplings lay typically 10% from the measured ones, but small ones can be far off, and in four salts with nearly degenerate d orbitals Fe's Mössbauer splittings were mostly 1.6 to 3 times too large."}, "notes": ["The gradients are for atoms at rest. Vzz is the tensor's principal value of largest size. A coupling is the size of eQVzz/h, for the isotope's tabulated quadrupole moment Q (Stone, IAEA, INDC(NDS)-0833, 2021).", "Spin–orbit coupling is left out, which can move the gradients at and beside Ce. In our tests it moved some heavy elements' by next to nothing, and Bi's in Bi₂Se₃ by over half.", "The gradients are those of the magnetic state, whose order, uneven filling of the orbitals or slight distortion can give a site a gradient or an asymmetry that the structure's symmetry forbids. Where it makes a site's atoms differ, the largest is given. An NQR line leaves out the hyperfine field of that order, which would split it.", "The remaining notes are on the crystal's structure and ground state.", "r²SCAN leaves the 4f electron of trivalent Ce at the Fermi level, which can make an insulator a metal. A partly filled 4f shell has several states in r²SCAN, and a calculation can end in one that is up to 0.1 eV per atom above the lowest.", "r²SCAN can give a metal moments that are too large, or that the real one lacks, and can choose the wrong order.", "r²SCAN's large moments on Mn made several metals' volumes over 5% too large in our tests."], "caution": "Some of these results are doubtful; see the notes after them.", "structure": {"origin_choice": 2, "cell": {"a": 4.144, "c": 7.336}, "sites": [["Ce", "2c", 0.25, 0.25, 0.3386], ["Mn", "2a", 0.75, 0.25, 0], ["Si", "2c", 0.25, 0.25, 0.7962]], "relaxed_in": "r²SCAN", "starting_structure": "a calculated one from the Materials Project"}, "values": {"sites": {"Ce": {"Vzz_1e21_V_per_m2": null}, "Mn": {"Vzz_1e21_V_per_m2": -0.51, "asymmetry": 0.57, "Vzz_axis": "along c", "isotope": "55Mn", "quadrupole_coupling_size_MHz": 4.11, "highest_NQR_line_MHz": 1.17}, "Si": {"Vzz_1e21_V_per_m2": 0.93, "asymmetry": 0.05}}}, "ground_state": {"method": "r²SCAN", "program": "dft", "energy_above_hull_meV_per_atom": 0, "magnetic_order": "antiferromagnetic"}, "notes_on_the_results": {"notes": ["In 10²¹ V/m², Vzz comes out as +5.08 (asymmetry 0.05) at Ce. That isn't given as a value, since the f shell may be partly filled, and this calculation can't be relied on for which of its orbitals are filled.", "By Löwdin's projections, Mn's d orbitals hold 5.57 electrons, and dxy + dx²−y² − (dxz + dyz)/2 − dz² is −0.05, with z along the axis of Vzz. These counts move charge from anions to cations, so they compare only between sites with like neighbours, and to about 0.03 electron. A positive imbalance makes Vzz more positive, but uneven p orbitals, which aren't counted, often outweigh it.", "At Si, a coarser mesh of k-points may change the gradient by up to a quarter, or by 0.04 × 10²¹ V/m² where it is small.", "The remaining notes are on the crystal's structure and ground state.", "Learned potentials relaxed some other structures of this formula and put them higher, and DFT didn't calculate them, so one may still be lower.", "In its magnetic order, a distortion strains the crystal by up to 0.8% and shifts atoms by up to 0.03 Å, which is averaged out in the structure that is given."]}, "run_times": {"this_property": ["r²SCAN single point with electric field gradients, 2 runs (12 atoms, spin-polarised): 42 s (360 k-points) and 67 s (726 k-points) on 16 vCPUs (AMD EPYC).", "r²SCAN single point (12 atoms, 360 k-points, spin-polarised): 50 s on 16 vCPUs (AMD EPYC).", "Together these used 42 vCPU-minutes."]}}